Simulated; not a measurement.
{"formula": "C14H13Cl2NO4", "space_group": "P-1", "property": "Bader charges", "method": {"name": "r²SCAN+rVV10, with Bader's analysis of the density", "program": "our DFT code", "known_error": "In our tests on over 100 crystals, our DFT code's and VASP's mean charges of an element differed by 0.01 e in the median, and by about 0.3 e at most, in perchlorates, where our DFT code's match a calculation with all the electrons."}, "notes": ["Sites are numbered by element in the order of the structure's list, and are given only where an element's atoms differ by 0.05 e or more.", "A Bader charge is not an oxidation state: in a salt it's usually smaller, and in an alloy it also counts how the atoms share the space.", "Our own script averages the atoms' charges, and gives any maximum of the density on a bond between two like atoms of a non-metal or metalloid to those atoms.", "The remaining notes are on the crystal's structure and ground state.", "In a crystal of molecules, the gap in r²SCAN+rVV10 was typically 35 to 45% narrower than by G₀W₀ in our tests."], "caution": "The crystal's structure or ground state is in some doubt; see the notes after the results.", "values": {"mean_charges_e": {"C": 0.3, "H": 0.16, "O": -1.17, "N": -1.02, "Cl": -0.24}, "charges_of_unlike_sites_e": {"C1": 0.02, "C2": 0.01, "C3": -0.02, "C4": -0.06, "C5": 0.05, "C6": 0.03, "C7": -0.08, "C8": 1.03, "C9": 0.07, "C10": 0.54, "C11": 0.27, "C12": 1.67, "C13": 0.38, "C14": 0.25, "H1": 0.07, "H2": 0.08, "H3": 0.15, "H4": 0.05, "H5": 0.09, "H6": 0.1, "H7": 0.61, "H8": 0.07, "H9": 0.05, "H10": 0.14, "H11": 0.1, "H12": 0.41, "H13": 0.09, "O1": -1.18, "O2": -1.09, "O3": -1.23, "O4": -1.15}, "mean_basin_volumes_Å3": {"C": 9.1, "H": 5.8, "O": 15.7, "N": 12.9, "Cl": 29.5}}, "structure": {"cell": {"a": 8.94, "b": 9.251, "c": 9.235, "alpha": 80.77, "beta": 84.85, "gamma": 66.64}, "sites": [["C", "2i", -0.0223, 0.2819, 0.0524], ["C", "2i", 0.0265, 0.033, 0.2075], ["C", "2i", 0.0741, 0.1223, 0.0911], ["C", "2i", 0.0936, 0.5116, 0.3533], ["C", "2i", 0.1222, 0.8962, 0.7207], ["C", "2i", 0.1682, 0.6506, 0.8712], ["C", "2i", 0.1765, 0.358, 0.3457], ["C", "2i", 0.191, 0.5751, 0.4304], ["C", "2i", 0.2275, 0.7382, 0.7603], ["C", "2i", 0.3373, 0.3052, 0.4178], ["C", "2i", 0.3934, 0.6639, 0.6939], ["C", "2i", 0.4881, 0.8644, 0.7775], ["C", "2i", 0.5019, 0.1155, 0.7596], ["C", "2i", 0.4735, 0.2768, 0.2994], ["H", "2i", -0.0244, 0.5867, 0.3085], ["H", "2i", 0.0152, 0.3548, 0.9654], ["H", "2i", 0.1022, 0.9095, 0.2422], ["H", "2i", 0.1251, 0.641, 0.52], ["H", "2i", 0.1434, 0.2807, 0.2904], ["H", "2i", 0.1875, 0.067, 0.0309], ["H", "2i", 0.3244, 0.607, 0.2654], ["H", "2i", 0.3651, 0.1983, 0.4979], ["H", "2i", 0.3703, 0.1814, 0.7549], ["H", "2i", 0.4038, 0.6049, 0.5985], ["H", "2i", 0.4347, 0.8198, 0.311], ["H", "2i", 0.4924, 0.605, 0.897], ["H", "2i", 0.4601, 0.9081, 0.1274], ["O", "2i", 0.2515, 0.6751, 0.3361], ["O", "2i", 0.3216, 0.434, 0.4922], ["O", "2i", 0.4158, 0.8811, 0.8952], ["O", "2i", 0.4561, 0.0318, 0.2994], ["N", "2i", 0.4713, 0.4216, 0.2067], ["Cl", "2i", 0.1802, 1.0103, 0.5761], ["Cl", "2i", 0.2781, 0.4467, 0.9136]], "relaxed_in": "r²SCAN+rVV10", "starting_structure": "a measured one from the Crystallography Open Database"}, "ground_state": {"method": "r²SCAN+rVV10", "program": "our DFT code", "energy_above_hull_meV_per_atom": 334, "magnetic_order": "none"}, "notes_on_the_results": {"notes": ["The basins leave out 2% of the cell, where the density is under 0.001 electrons per bohr³.", "The remaining notes are on the crystal's structure and ground state.", "The crystal's relaxation moved far from the starting structure.", "Its volume ends 7% smaller than in the measured structure from which it began. The calculation leaves out thermal and zero-point expansion."]}, "run_times": {"this_property": ["Our DFT code, r²SCAN+rVV10 single point with Bader charges (68 atoms, 64 k-points): 72 s on 16 vCPUs (Intel Xeon)."]}}